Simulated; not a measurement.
{"formula": "Ca2Mg5Ag4", "space_group": "Fmmm", "property": "relaxed structure and formation energy", "method": {"name": "r²SCAN", "program": "dft", "known_error": "On alloys and other crystals with few anions or none in our tests, it missed measured formation enthalpies by 0.05 eV per atom and volumes by 1.5% on average. Its competing phases and elements may have used any of our builds. Put on one zero, their energies agreed within 0.13 meV per atom in nine of ten, but about one magnetic run in fifty ended in another state."}, "notes": ["A learned potential took the relaxation's first steps, and DFT finished it. No distortion of lower symmetry was looked for, except any that an order of spins or orbitals brings, so the crystal may be unstable against one.", "The hull is built from a list of measured and predicted phases of these elements, in the same method. Most of those were relaxed by a learned potential and then loosely by DFT, which in a few left the potential's cell as it was.", "In our tests the cohesive energies of 22 transition metals missed by 0.4 eV per atom on average, and a compound carries its elements' errors in proportion.", "The states at the Fermi level are averaged over about 0.1 eV.", "A label such as Mg1 counts that element's sites, in the structure's order.", "The formation energy is relative to fcc Ca, hcp Mg and fcc Ag.", "Our list of phases has no other structure of this formula, so none was compared."], "structure": {"cell": {"a": 5.966, "b": 9.749, "c": 17.772}, "sites": [["Ca", "8i", 0, 0, 0.3711], ["Mg", "4a", 0, 0, 0], ["Mg", "8e", 0.25, 0.25, 0], ["Mg", "8f", 0.25, 0.25, 0.25], ["Ag", "16m", 0, 0.1563, 0.1292]], "relaxed_in": "r²SCAN", "before_relaxation": {"source": "a calculated one from the Alexandria database", "space_group": "Fmmm", "cell": {"a": 5.942, "b": 9.832, "c": 18.045}, "sites": [["Ca", "8i", 0, 0, 0.3703], ["Mg", "4a", 0, 0, 0], ["Mg", "8e", 0.25, 0.25, 0], ["Mg", "8f", 0.25, 0.25, 0.25], ["Ag", "16m", 0, 0.1572, 0.1288]]}}, "values": {"formation_energy_eV_per_atom": -0.131, "energy_above_hull_meV_per_atom": 97, "cohesive_energy_eV_per_atom": 2.33, "band_gap_eV": 0.0, "states_at_fermi_level_per_eV_per_atom": 0.47, "unenhanced_sommerfeld_coefficient_mJ_per_K2_per_mol_of_atoms": 1.11, "density_g_per_cm3": 4.07, "volume_Å3_per_atom": 23.49, "magnetic_order": "none", "dimensions_of_bonding": 3, "is_polar": false, "nearest_neighbours_Å": {"Mg–Ag": 2.75, "Mg–Mg": 2.86, "Ca–Ag": 3.35}, "neighbours": {"Ca": "6 Ag at 3.35 Å and 10 Mg (4 at 3.58, 4 at 3.66 and 2 at 3.76 Å)", "Mg1": "4 Ag at 2.75 Å, 4 Mg at 2.86 Å and 4 Ca at 3.76 Å [distorted icosahedron]", "Mg2": "4 Mg (2 at 2.86 and 2 at 2.98 Å), 4 Ag at 2.89 Å and 4 Ca at 3.66 Å [distorted icosahedron]", "Mg3": "4 Ag at 2.77 Å, 2 Mg at 2.98 Å and 4 Ca at 3.58 Å", "Ag": "5 Mg (1 at 2.75, 2 at 2.77 and 2 at 2.89 Å), 1 Ag at 3.05 Å and 3 Ca at 3.35 Å"}, "lowest_mixture_of_other_formulas": [{"formula": "CaMgAg", "space_group": "Pnma", "share_of_atoms": 0.545, "formation_energy_eV_per_atom": -0.267, "structure_is_from": "OQMD"}, {"formula": "Mg2Ag", "space_group": "Fd-3m", "share_of_atoms": 0.273, "formation_energy_eV_per_atom": -0.16, "structure_is_from": "Alexandria"}, {"formula": "MgAg", "space_group": "Pm-3m", "share_of_atoms": 0.182, "formation_energy_eV_per_atom": -0.211, "structure_is_from": "the Materials Project"}], "energy_above_that_mixture_meV_per_atom": 97}, "notes_on_the_results": {"notes": ["No lower state came from starting with parallel spins."]}, "run_times": {"relaxation_and_ground_state": ["The learned potential PET-MAD, first guess at the structure, which DFT may not use (11 atoms): 9 s on 4 vCPUs (Intel Xeon).", "r²SCAN single point, 4 runs (11 atoms): from 11 s (135 k-points, light settings) to 44 s (135 k-points, spin-polarised, light settings) on 4 vCPUs (Intel Xeon), summing to 2.0 min.", "r²SCAN single point (11 atoms, 375 k-points): 6 s on 16 vCPUs (Intel Xeon).", "r²SCAN relaxation, 2 runs (11 atoms): 7 s (135 k-points, 7 steps) and 11 s (375 k-points, 4 steps) on 16 vCPUs (AMD EPYC).", "r²SCAN single point with band energies (11 atoms, 192 k-points, bands at 161 k-points): 17 s on 16 vCPUs (Intel Xeon).", "Together these used 20 vCPU-minutes."]}}